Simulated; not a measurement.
{"formula": "Rb2Cr2TiSe6", "space_group": "C2/m", "property": "electric field gradients and quadrupole couplings", "method": {"name": "r²SCAN+rVV10", "program": "dft", "known_error": "In our tests on 74 crystals, none a known magnet or with a U, 83 quadrupole couplings lay typically 10% from the measured ones, but small ones can be far off, and in four salts with nearly degenerate d orbitals Fe's Mössbauer splittings were mostly 1.6 to 3 times too large."}, "notes": ["The gradients are for atoms at rest. Vzz is the tensor's principal value of largest size. A coupling is the size of eQVzz/h, for the isotope's tabulated quadrupole moment Q (Stone, IAEA, INDC(NDS)-0833, 2021). A site's number counts its element's sites in the structure's order.", "The gradients are those of the magnetic state, whose order, uneven filling of the orbitals or slight distortion can give a site a gradient or an asymmetry that the structure's symmetry forbids. Where it makes a site's atoms differ, the largest is given. An NQR line leaves out the hyperfine field of that order, which would split it.", "The remaining notes are on the crystal's structure and ground state.", "Without a U, the gap in r²SCAN+rVV10 of a compound with moments on an open d shell can be several times too narrow.", "r²SCAN+rVV10 can choose the wrong magnetic order, or give one to a crystal that really has none."], "caution": "Some of these results are doubtful; see the notes after them.", "values": {"sites": {"Rb": {"Vzz_1e21_V_per_m2": -7.42, "asymmetry": 0.04, "isotope": "87Rb", "quadrupole_coupling_size_MHz": 23.9, "highest_NQR_line_MHz": 12.0}, "Cr": {"Vzz_1e21_V_per_m2": -0.29, "asymmetry": 0.0, "isotope": "53Cr", "quadrupole_coupling_size_MHz": 1.05, "highest_NQR_line_MHz": 0.527}, "Ti": {"Vzz_1e21_V_per_m2": 0.26, "asymmetry": 0.99, "isotope": "49Ti", "quadrupole_coupling_size_MHz": 1.53, "highest_NQR_line_MHz": 0.293}, "Se1": {"Vzz_1e21_V_per_m2": -4.92, "asymmetry": 0.89}, "Se2": {"Vzz_1e21_V_per_m2": -6.09, "asymmetry": 0.7}}}, "structure": {"cell": {"a": 6.401, "b": 11.102, "c": 8.275, "beta": 104.8}, "sites": [["Rb", "4g", 0, 0.1656, 0], ["Cr", "4h", 0, 0.3325, 0.5], ["Ti", "2c", 0, 0, 0.5], ["Se", "4i", 0.2802, 0, 0.3234], ["Se", "8j", 0.2275, 0.1663, 0.6764]], "relaxed_in": "r²SCAN+rVV10", "starting_structure": "a calculated one from the Alexandria database"}, "ground_state": {"method": "r²SCAN+rVV10", "program": "dft", "energy_above_hull_meV_per_atom": 14, "magnetic_order": "ferromagnetic", "kind_of_order_is_decided_in_this_method": false}, "notes_on_the_results": {"notes": ["Where the asymmetry is near 1, Vzz's sign and axis say little.", "The remaining notes are on the crystal's structure and ground state.", "The magnetic order is undecided, since the lowest states are too close to rank with confidence."]}, "run_times": {"this_property": ["r²SCAN+rVV10 single point with electric field gradients (11 atoms, 144 k-points, spin-polarised): 55 s on 16 vCPUs (Intel Xeon)."]}}